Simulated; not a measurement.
{"formula": "Ga4TiO8", "space_group": "C2/m", "property": "point defect", "of": {"defect": "O vacancy", "site": ["O", "4i", 0.1657, 0, 0.2202]}, "method": {"name": "DD-RSH-CAM supercell at one k-point, with the atoms held where r²SCAN left them after a search in PBEsol, and corrected for its size", "program": "Our DFT code for the hybrid's energies, with VASP 6.6.1 for the search and the defect's orbitals, our DFT code for the band gap and the permittivities, and pydefect 0.10.1 for the correction", "known_error": "Seven anion vacancies' levels were 0.2 eV from measured ones on average. Those checks against measurement, and any on this hybrid's levels in the notes, took its energies from VASP, and weren't repeated with our DFT code's, which are used here."}, "notes": ["The remaining notes are on the crystal's structure and ground state.", "The gap in r²SCAN is typically 20 to 30% too narrow, by our tests."], "caution": "Some of these results are doubtful; see the notes after them.", "structure": {"cell": {"a": 12.234, "b": 3.023, "c": 9.495, "beta": 124.29}, "sites": [["Ga", "4i", 0.2402, 0, 0.6362], ["Ga", "4i", 0.4642, 0, 0.2877], ["Ti", "2a", 0, 0, 0], ["O", "4i", 0.1076, 0, 0.6891], ["O", "4i", 0.1657, 0, 0.2202], ["O", "4i", 0.3547, 0, 0.5406], ["O", "4i", 0.4428, 0, 0.0794]], "relaxed_in": "r²SCAN", "starting_structure": "a calculated one from the Materials Project"}, "values": {"host_band_gap_eV": 5.85, "stable_charges": [2, 1, 0], "further_charges_may_be_stable": true, "transition_levels": [{"charges": "+2/+1", "above_valence_band_eV": 4.59, "below_conduction_band_eV": 1.27}, {"charges": "+1/0", "above_valence_band_eV": 4.96, "below_conduction_band_eV": 0.89}]}, "ground_state": {"method": "r²SCAN", "program": "our DFT code", "energy_above_hull_meV_per_atom": 5, "magnetic_order": "none"}, "notes_on_the_results": {"notes": ["Charges from +2 to 0 were calculated, in a supercell of 65 atoms whose images lie 9.5 Å apart. There, at one mean-value k-point, away from Γ, VASP relaxed nine defect structures with PBEsol, and then, with r²SCAN, the best at each charge that the defect held. A relaxation stops, often at its first step in the second functional, once it is predicted to gain under 4 meV more in the first or 8 meV in the second, and that gain is counted. One that runs out of steps may have up to 50 meV left. The size correction (after Kumagai and Oba) uses a static permittivity of 10 to 79 by axis. Of three sites it is on the one that is lowest at a charge of +2, by 0.19 and 0.21 eV in PBEsol. Its other charges were started only there, and on another site its levels may differ. Of the four sites that O has, only three were calculated.", "VASP then ran DD-RSH-CAM on four of the defect's structures and on the perfect cell, with the atoms held. Those are the states that were stable in r²SCAN or might become so, and the hybrid hasn't tested any other charge. The valence-band top is the perfect cell's highest level, moved by r²SCAN's step from its k-point to the true top, and the gap of 5.9 eV is DD-RSH-CAM's by our DFT code. DD-RSH-CAM's share of exact exchange falls from 100% at short range to 24% at long range, which is the inverse of the crystal's electronic permittivity, and is half way between at 0.3 Å. Where a band edge is made of d levels whose shell isn't full, DD-RSH-CAM's gap can be far too wide: by 1 to 3 eV in the monoxides from MnO to NiO (Liu et al., 2020, J. Phys.: Condens. Matter 32, 015502). In our tests it is 0.7 eV too wide in TiO₂, whose shell is empty, and in LiCoO₂, whose cobalt has no moment, it is 6.5 eV where HSE06 gives 4.2. Our DFT code then ran each of VASP's DD-RSH-CAM supercells again, with its own PAW files, starting from VASP's spins, and sought no other spin. The hybrid's energies and forces, the potentials for its size corrections and the perfect cell's levels are all our DFT code's. VASP's runs give only the shapes and heights of the defect's orbitals, which decide whether a state counts, and the atoms' shares of the spin.", "As the Fermi level rises through the gap, the defect's charge goes from +2 to +1, then 0. (+2/+1) lies 4.59 eV above the valence-band top and 1.27 eV below the conduction-band bottom. (+1/0) lies 4.96 eV above the valence-band top and 0.89 eV below the conduction-band bottom. No negative state was found to be stable in the gap.", "Counting from the valence-band top, the study from r²SCAN's energies, in HSE06's gap of 4.3 eV, has (+2/0) at 3.55 eV. That puts (+2/0) 0.71 eV below HSE06's conduction-band bottom.", "At a charge of +2, its 2 nearest Ga (at first 1.92 Å away) move about 0.3 Å outwards, and its nearest Ti (at first 1.92 Å away) moves about 0.3 Å outwards. At a charge of +1, with one unpaired electron and 93% of the atoms' spin on one Ti, its 2 nearest Ga (at first 1.92 Å away) move about 0.3 Å outwards, and its nearest Ti (at first 1.92 Å away) moves about 0.3 Å outwards. At a charge of 0, its 2 nearest Ga (at first 1.92 Å away) move about 0.25 Å inwards, and its nearest Ti (at first 1.92 Å away) moves about 0.15 Å outwards.", "At a charge of +1, DD-RSH-CAM leaves a force of 0.9 eV/Å, net of any in the perfect cell, on an atom, so that state might gain up to some tenths of an eV by relaxing.", "No run was made at a negative charge, since the search stops where PBEsol shows no level of the defect's own for more electrons, so such a state isn't ruled out."]}, "run_times": {"this_property": ["Our DFT code, r²SCAN DFPT permittivity and Born charges with their ground state (13 atoms, 81 k-points, further k-points of its own for the field's response): 17 s on 16 vCPUs (AMD EPYC).", "Our DFT code, RPA@r²SCAN dielectric matrix at one q-point with its ground state (13 atoms, 3 k-points, 1,302 empty bands, 150 eV screening cutoff): 14 s on 16 vCPUs (AMD EPYC).", "Our DFT code, DD-RSH-CAM single point (13 atoms, 81 k-points): 47 s on 16 vCPUs (AMD EPYC).", "Our DFT code, DD-RSH-CAM's screened stand-in single point with band energies (13 atoms, 81 k-points, bands at 1 k-point): 76 s on 16 vCPUs (AMD EPYC).", "Our DFT code, r²SCAN single point (13 atoms, 81 k-points): 9 s on 4 vCPUs (AMD EPYC).", "Our DFT code, HSE06 single point with band energies (13 atoms, 81 k-points, bands at 1 k-point): 51 s on 16 vCPUs (AMD EPYC).", "Our DFT code, r²SCAN single point with band energies (13 atoms, 135 k-points, bands at 4 k-points): 10 s on 4 vCPUs (AMD EPYC).", "Our DFT code, r²SCAN DFPT Γ-point phonons, permittivity and Born charges with their ground state (13 atoms, 81 k-points, further k-points of its own for the field's response): 31 s on 16 vCPUs (AMD EPYC).", "Our DFT code, r²SCAN DFPT Γ-point phonons with their ground state (13 atoms, 240 k-points): 30 s on 16 vCPUs (AMD EPYC).", "pydefect, finite-size charge corrections, 17 runs: 2 to 4 s each on 4 vCPUs (AMD EPYC), summing to 49 s.", "Our DFT code, DD-RSH-CAM single point of a supercell, 5 runs (1 k-point): from 70 s (64 atoms) to 14 min (64 atoms, spin-polarised) on 4 vCPUs (Intel Xeon), summing to 27 min.", "Its runs, timed or not, include those on the perfect crystal, and the semilocal search for the defect's structures."]}}